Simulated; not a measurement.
{"formula": "Ni0.746Cu0.254", "space_group": "Fm-3m", "property": "random alloy", "of": {"alloy": "Ni1-xCux", "x": 0.254}, "method": {"name": "r²SCAN on a special quasirandom cell of 63 atoms, at 0 K and without the entropy of mixing", "program": "The DFT code, and icet 4.0 for the arrangement", "known_error": "In our tests on eight alloys of two metals, the mixing energy missed the measured or fitted one by 17 meV per atom on average, and by 48 in Cu–Au."}, "notes": ["The cell's spins were started in the ferromagnetic order that was found for Ni. No other start was tried, so a lower state may exist, and a real alloy's spins may be disordered. The mixing energy is taken from each end member's own lowest state, which for Cu has no moments.", "In our tests on metals, r²SCAN made strong magnets' moments 14% too large on average, and gave moments to many that have no magnetic order, which can also shift a mixing energy.", "The distances are means over each shared site's 12 nearest atoms.", "The formation energy is relative to ferromagnetic fcc Ni and fcc Cu.", "Our list of phases has no other structure of this formula, so none was compared."], "values": {"mixing_energy_meV_per_atom": 38.9, "interaction_parameter_eV_per_shared_site": 0.205, "formation_energy_eV_per_atom": 0.039, "net_spin_moment_μB_per_atom": 0.48, "mean_sizes_of_spin_moments_in_atomic_spheres_μB": {"Ni": 0.7}, "density_g_per_cm3": 9.28, "volume_Å3_per_atom": 10.72, "volume_above_vegards_law_percent": -0.2, "mean_nearest_neighbour_distances_Å": {"Ni–Ni": 2.47, "Ni–Cu": 2.49, "Cu–Cu": 2.48}}, "structure": {"cell": {"a": 3.501}, "sites": [[{"Ni": 0.746, "Cu": 0.254}, "4a", 0, 0, 0]], "relaxed_in": "r²SCAN", "starting_structure": "one between the relaxed Ni and Cu, both begun in the structure of Ni, which is a measured one from the Crystallography Open Database"}, "ground_state": {"method": "r²SCAN", "program": "dft", "energy_above_hull_meV_per_atom": 39}, "notes_on_the_results": {"notes": ["The mixing energy takes the end members on the cell's own k-points, and would be 39.1 meV per atom with them on their usual meshes. In our tests on small cells of metals, the k-points left errors of up to 4 meV per atom in the mixing energy.", "The structure is the supercell's average, in Ni's symmetry, and the atoms lie up to 0.05 Å from its sites. A learned potential took the relaxation's first steps, and DFT finished it."]}, "run_times": {"this_property": ["r²SCAN single point, 16 runs: from 1 s (1 atom, 9×9×9 k-mesh, spin-polarised) to 1.9 min (1 atom, 9,450 k-points, spin-polarised) on 4 vCPUs, summing to 3.4 min.", "r²SCAN single point (63 atoms, 150 k-points, spin-polarised): 3.3 h on 32 vCPUs (AMD EPYC).", "r²SCAN relaxation, 5 runs: from 4 s (1 atom, 26×26×26 k-mesh, 2 steps) to 24 s (2 atoms, 4,000 k-points, spin-polarised, 5 steps) on 4 vCPUs (Intel Xeon), summing to 64 s.", "r²SCAN relaxation, 2 runs (spin-polarised): 27 s (2 atoms, 10,976 k-points, 5 steps) and 9.2 h (63 atoms, 80 k-points, 6 steps) on 16 vCPUs.", "r²SCAN single point with band energies, 2 runs (1 atom): 2 s (16×16×16 k-mesh, bands at 515 k-points) and 10 s (27×27×27 k-mesh, bands at 572 k-points, spin-polarised) on 4 vCPUs (Intel Xeon).", "The learned potential PET-MAD, first guess at the structure, which DFT may not use (1 atom): 13 s on 4 vCPUs (AMD EPYC).", "The learned potential PET-OMat, relaxations of the shaken end members, with the choice of their supercell (63 atoms): 25 s on 4 vCPUs (AMD EPYC).", "icet and the learned potential PET-OMat, search for a special quasirandom structure, and its relaxation to start DFT from (63 atoms): 24 s on 4 vCPUs (Intel Xeon).", "Together these used 255 vCPU-hours.", "Its runs, timed or not, include those on its pure end members."]}}